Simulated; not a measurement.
{"formula": "TiSb(PO4)3", "space_group": "R3c", "property": "band gap", "method": {"name": "HSE06, without phonons or spin–orbit coupling, but for the values that name the coupling", "program": "dft"}, "notes": ["The change that spin–orbit coupling makes to the gap is from HSE06 made self-consistent with it."], "structure": {"cell": {"a": 8.542, "c": 21.921}, "sites": [["Ti", "6a", 0, 0, 0.0019], ["Sb", "6a", 0, 0, 0.2169], ["P", "18b", 0.0498, 0.3804, 0.277], ["O", "18b", 0.0246, 0.1951, 0.555], ["O", "18b", 0.0323, 0.1926, 0.2715], ["O", "18b", 0.1679, 0.4568, 0.3351], ["O", "18b", 0.1623, 0.4682, 0.6204]], "relaxed_in": "r²SCAN", "starting_structure": "a calculated one from the Materials Project"}, "values": {"band_gap_eV": 4.52, "gap_type": "direct", "valence_top_at": "Γ", "conduction_bottom_at": "Γ", "least_direct_gap_eV": 4.52, "band_gap_with_spin_orbit_eV": 4.53, "least_direct_gap_with_spin_orbit_eV": 4.53}, "ground_state": {"method": "r²SCAN", "program": "dft", "energy_above_hull_meV_per_atom": 0, "band_gap_eV": 3.37, "band_gap_with_spin_orbit_eV": 3.37, "magnetic_order": "none"}, "notes_on_the_results": {"on_the_method": {"known_error": "In our tests on 35 oxides of early transition metals to which it gave over 4 eV, HSE06's gap was always wider than the measured one, mostly an edge of absorption, by 1.0 eV on average."}}, "run_times": {"this_property": ["HSE06 single point with band energies (34 atoms, 16 k-points, bands at 2 k-points): 54 s on 16 vCPUs (AMD EPYC).", "HSE06 single point (34 atoms, 2×2×2 k-mesh): 16 s on 16 vCPUs (AMD EPYC).", "HSE06+SOC single point (34 atoms, 2×2×2 k-mesh): 1.7 min on 16 vCPUs (AMD EPYC).", "Together these used 45 vCPU-minutes."]}}